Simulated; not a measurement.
{"formula": "FrMnBr3", "space_group": "P6_3/mmc", "property": "band gap and magnetic moments under pressure", "method": {"name": "r²SCAN+U+rVV10 (U = 1.7 eV on Mn), from cells of slightly less and more volume with the shape and atoms relaxed, at 0 K", "program": "dft", "known_error": "In our tests of r²SCAN on nine mostly stiff crystals without moments, the gap's dE/d ln V was on average 1.0 eV from the measured one and its dE/dP 7 meV per GPa, though a soft crystal's error per GPa can be many times that, and those tests say nothing of a magnet's slopes."}, "notes": ["The slopes leave out spin–orbit coupling, which can change them.", "The remaining notes are on the crystal's structure and ground state.", "Nearly all the compounds of Fr from which the hull is built are copies of like elements' compounds, so a missing competing phase is likelier than usual.", "In our tests on five chlorides and bromides, the gap in r²SCAN with a U was up to 1.5 eV too narrow.", "With spin–orbit coupling a gap in r²SCAN+U+rVV10 is usually too narrow, so it needn't be nearer the real one than the gap without.", "r²SCAN+U+rVV10 can choose the wrong magnetic order, or give one to a crystal that really has none."], "caution": "Some of these results are doubtful; see the notes after them.", "structure": {"cell": {"a": 7.649, "c": 6.497}, "sites": [["Fr", "2c", "1/3", "2/3", 0.25], ["Mn", "2a", 0, 0, 0], ["Br", "6h", 0.8378, 0.6756, 0.25]], "relaxed_in": "r²SCAN+U+rVV10 (U = 1.7 eV on Mn)", "starting_structure": "a guess, made by putting other elements into another crystal's structure, with its cell estimated from like compounds, by learned potentials and a fit to DFT's volumes"}, "values": {"gap_slope_with_pressure_meV_per_GPa": null, "gap_slope_with_log_volume_eV": null, "least_direct_gap_slope_with_log_volume_eV": null, "log_moment_slope_with_log_volume": 0.05, "hydrostatic_bulk_modulus_GPa": 17.9}, "ground_state": {"method": "r²SCAN+U+rVV10", "program": "dft", "energy_above_hull_meV_per_atom": 0, "band_gap_eV": 4.09, "band_gap_with_spin_orbit_eV": 3.97, "magnetic_order": "antiferromagnetic"}, "notes_on_the_results": {"notes": ["With 2% less and more volume (steps of 0.02 in ln V), and the shape and atoms relaxed, in the same magnetic order, the pressure changes by +0.38 and −0.33 GPa, which is a bulk modulus of 17.9 GPa. Each 1% of volume changes a by 0.36% and c by 0.28%.", "The r²SCAN+U+rVV10 gap changes by −13 meV when squeezed and by +3 meV when stretched. Those make no single slope. The squeezed side alone gives a dE/d ln V of 0.67 eV and the stretched side 0.17, and neither counts as a result.", "The least direct gap changes by −10 meV when squeezed and by 0 meV when stretched. Those make no single slope. The squeezed side alone gives a dE/d ln V of 0.48 eV and the stretched side 0.00, and neither counts as a result.", "The integral of the spin density's size, which is 0.97 μB per atom, changes by −0.10% when squeezed and by +0.09% when stretched, so d ln m/d ln V is 0.05."]}, "run_times": {"this_property": ["r²SCAN+U+rVV10 relaxation in a fixed cell, 5 runs (10 atoms, 150 k-points, spin-polarised): from 37 s to 63 s (both of those: 3 steps) on 16 vCPUs, summing to 4.2 min.", "r²SCAN+U+rVV10 single point with band energies, 3 runs (10 atoms, 150 k-points, bands at 36 k-points, spin-polarised): 14 to 22 s each on 16 vCPUs, summing to 51 s.", "Together these used 81 vCPU-minutes."]}}